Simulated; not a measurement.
{"formula": "Ga2SiSe", "space_group": "I-42d", "property": "Seebeck coefficient against doping and temperature", "of": {"carriers": "holes"}, "method": {"name": "Boltzmann equation at a constant relaxation time, on r²SCAN's bands with spin–orbit coupling", "program": "The DFT code and BoltzTraP2 26.3.1", "known_error": "In our only tests with gaps over 1 eV in r²SCAN, on three oxides and TiCoSb, whose gaps reach 2.2 eV, it fell short of all 14 measured coefficients, typically by a third."}, "notes": ["BoltzTraP2 interpolated the bands from 366 k-points that symmetry leaves distinct, and misses further points near the edges by about 2 meV.", "Each mass is that of one parabolic band with as many holes and the same conductivity or Seebeck coefficient.", "The values without an axis are for grains of all orientations side by side.", "While one sign of carrier conducts, the coefficient depends on how the relaxation time changes with energy, and not on its length. The second set of values has scattering in proportion to the density of states, which in doped crystals missed measurements by more, nearly always falling short, and sometimes had the wrong sign.", "Doping only moves the Fermi level in the static crystal's bands, which is crude at 10²¹ per cm³. Phonon drag and polarons are left out, and whether the crystal can be so doped or so heated isn't calculated.", "The remaining notes are on the crystal's structure and ground state.", "The gap in r²SCAN is typically 20 to 30% too narrow, by our tests."], "caution": "Some of these results are doubtful; see the notes after them.", "values": {"net_doping_per_cm3": [1e+18, 1e+19, 1e+20, 1e+21], "seebeck_coefficient_microvolt_per_K": {"300 K": [518, 328, 167, 60], "600 K": [648, 451, 263, 108], "900 K": [707, 513, 319, 143]}, "seebeck_coefficient_with_scattering_by_density_of_states_microvolt_per_K": {"300 K": [372, 195, 86, 35], "600 K": [532, 338, 170, 65], "900 K": [608, 419, 233, 90]}, "seebeck_coefficient_by_axis_microvolt_per_K": {"a": {"300 K": [517, 328, 167, 59], "600 K": [647, 450, 261, 105], "900 K": [705, 510, 316, 139]}, "c": {"300 K": [521, 329, 166, 63], "600 K": [652, 454, 266, 113], "900 K": [713, 520, 326, 151]}}, "conductivity_over_relaxation_time_1e18_per_ohm_m_s": {"300 K": [0.05, 0.5, 4.9, 45], "600 K": [0.047, 0.47, 4.7, 44], "900 K": [0.045, 0.45, 4.4, 42]}, "conductivity_over_relaxation_time_by_axis_1e18_per_ohm_m_s": {"a": {"300 K": [0.052, 0.52, 5.1, 46], "600 K": [0.049, 0.49, 4.9, 45], "900 K": [0.046, 0.46, 4.6, 42]}, "c": {"300 K": [0.045, 0.45, 4.4, 42], "600 K": [0.043, 0.43, 4.3, 41], "900 K": [0.042, 0.42, 4.2, 40]}}, "undoped_seebeck_coefficient_microvolt_per_K": {"600 K": -498, "900 K": -320}, "undoped_seebeck_coefficient_with_scattering_by_density_of_states_microvolt_per_K": {"600 K": -779, "900 K": -520}, "undoped_seebeck_coefficient_by_axis_microvolt_per_K": {"a": {"600 K": -452, "900 K": -297}, "c": {"600 K": -585, "900 K": -365}}, "undoped_conductivity_over_relaxation_time_1e18_per_ohm_m_s": {"600 K": 2.8e-05, "900 K": 0.0044}, "undoped_conductivity_over_relaxation_time_by_axis_1e18_per_ohm_m_s": {"a": {"600 K": 2.7e-05, "900 K": 0.0044}, "c": {"600 K": 2.8e-05, "900 K": 0.0045}}, "undoped_carriers_of_each_sign_per_cm3": {"600 K": 190000000000000.0, "900 K": 3.2e+16}, "fermi_level_below_the_valence_band_top_eV": {"300 K": [-0.07, -0.01, 0.07, 0.24], "600 K": [-0.22, -0.1, 0.03, 0.22], "900 K": [-0.41, -0.23, -0.04, 0.2]}, "conductivity_mass_in_electron_masses": {"300 K": [0.56, 0.57, 0.58, 0.63], "600 K": [0.6, 0.6, 0.6, 0.64], "900 K": [0.63, 0.63, 0.63, 0.68]}, "seebeck_mass_in_electron_masses": {"300 K": [1.2, 1.3, 1.5, 2.0], "600 K": [1.7, 1.7, 1.7, 2.0], "900 K": [1.8, 1.8, 1.8, 1.9]}, "highest_power_factor_over_relaxation_time_1e10_W_per_m_K2_s": {"300 K": 17, "600 K": 51, "900 K": 85}, "doping_at_that_power_factor_per_cm3": {"300 K": 5e+20, "600 K": 7e+20, "900 K": 9e+20}, "seebeck_coefficient_at_that_power_factor_microvolt_per_K": {"300 K": 83, "600 K": 125, "900 K": 148}, "with_a_coefficient_of_at_least_100_microvolt_per_K": {"highest_power_factor_over_relaxation_time_1e10_W_per_m_K2_s": {"300 K": 17}, "doping_at_that_power_factor_per_cm3": {"300 K": 3e+20}, "seebeck_coefficient_at_that_power_factor_microvolt_per_K": {"300 K": 102}}, "gap_of_these_bands_eV": 1.3}, "structure": {"cell": {"a": 5.679, "c": 11.481}, "sites": [["Ga", "8d", 0.2233, 0.25, 0.125], ["Si", "4a", 0, 0, 0], ["Se", "4b", 0, 0, 0.5]], "relaxed_in": "r²SCAN", "starting_structure": "a calculated one from the Alexandria database"}, "ground_state": {"method": "r²SCAN", "program": "dft", "energy_above_hull_meV_per_atom": 37, "magnetic_order": "none"}, "notes_on_the_results": {"notes": ["The bands have a gap of 1.30 eV, against a gap of 1.39 eV without spin–orbit coupling.", "Within 0.3 eV of their top, the valence bands have maxima at Γ (one valley), at Γ (one valley, 0.04 eV lower) and at Γ (one valley, 0.21 eV lower).", "The undoped values hang on the gap, and the coefficient above all on the assumption that electrons and holes have the same relaxation time. At 600 and 900 K they hold only for a perfect crystal, since a real one's defects can outnumber so few carriers. At 600 K the coefficient can be tens of μV/K off, since the sums count no state over 18 kT from the Fermi level. At 300 K the gap is too wide for the sums to give them.", "The highest power factor is sought among the dopings of 10¹⁷ to 10²¹ per cm³ that give the coefficient the carriers' own sign, and leave the Fermi level within 0.5 eV of the gap. At 300 K its coefficient is under 100 μV/K in size, so the carriers' own conduction of heat would leave a poor thermoelectric."]}, "run_times": {"this_property": ["r²SCAN+SOC single point with band energies, 4 runs (8 atoms, 75 k-points): from 10 s (bands at 27 k-points) to 36 s (bands at 190 k-points) on 16 vCPUs (AMD EPYC), summing to 89 s.", "BoltzTraP2, band interpolation and Boltzmann transport (8 atoms, 20 bands, 366 irreducible k-points): 13 s on 4 vCPUs (Intel Xeon).", "BoltzTraP2, band interpolation and search for valleys (8 atoms, 20 bands, 366 irreducible k-points): 12 s on 4 vCPUs (Intel Xeon).", "Together these used 25 vCPU-minutes."]}}